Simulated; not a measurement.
{"formula": "Ca7Pd2Ag2", "space_group": "Imm2", "property": "electric field gradients and quadrupole couplings", "method": {"name": "r²SCAN", "program": "our DFT code", "known_error": "In our tests on 74 crystals, 83 quadrupole couplings of various elements lay typically 10% from the measured ones, and within 25% four times in five, though small ones can be far off."}, "notes": ["The gradients are for atoms at rest. Vzz is the tensor's principal value of largest size. A coupling is the size of eQVzz/h, for the isotope's tabulated quadrupole moment Q (Stone, IAEA, INDC(NDS)-0833, 2021). A site's number counts its element's sites in the structure's order.", "The gradient at Pd is what is left of large parts that cancel. In our repeats of gradients over 0.3 × 10²¹ V/m² that passed our other checks, our DFT code's and VASP's sizes differed by over a quarter at 3 of 36 sites of Pd and 12 of 55 of Pt."], "caution": "Some of these results are doubtful; see the notes after them.", "values": {"sites": {"Ca1": {"Vzz_1e21_V_per_m2": 1.28, "asymmetry": 0.45, "Vzz_axis": "along b", "isotope": "43Ca", "quadrupole_coupling_size_MHz": 1.27, "highest_NQR_line_MHz": 0.266}, "Ca2": {"Vzz_1e21_V_per_m2": 1.21, "asymmetry": 0.01, "Vzz_axis": "at 83° to its shortest bond (to Pd)", "isotope": "43Ca", "quadrupole_coupling_size_MHz": 1.19, "highest_NQR_line_MHz": 0.255}, "Ca3": {"Vzz_1e21_V_per_m2": -1.09, "asymmetry": 0.92, "Vzz_axis": "at 45° to its shortest bond (to Pd)", "isotope": "43Ca", "quadrupole_coupling_size_MHz": 1.07, "highest_NQR_line_MHz": 0.209}, "Ca4": {"Vzz_1e21_V_per_m2": 1.87, "asymmetry": 0.59, "Vzz_axis": "at 77° to its shortest bond (to Pd)", "isotope": "43Ca", "quadrupole_coupling_size_MHz": 1.85, "highest_NQR_line_MHz": 0.381}, "Pd": {"Vzz_1e21_V_per_m2": 3.75, "asymmetry": 0.96, "isotope": "105Pd", "quadrupole_coupling_size_MHz": 59.8, "highest_NQR_line_MHz": 15.9}, "Ag1": {"Vzz_1e21_V_per_m2": -0.59, "asymmetry": 0.11}, "Ag2": {"Vzz_1e21_V_per_m2": -1.39, "asymmetry": 0.46}}}, "structure": {"cell": {"a": 4.148, "b": 15.682, "c": 9.686}, "sites": [["Ca", "2a", 0, 0, 0], ["Ca", "4d", 0, 0.1192, 0.4107], ["Ca", "4d", 0, 0.3138, 0.6174], ["Ca", "4d", 0, 0.3597, 0.2472], ["Pd", "4d", 0, 0.2381, 0.9162], ["Ag", "2a", 0, 0, 0.6709], ["Ag", "2b", 0, 0.5, 0.7411]], "relaxed_in": "r²SCAN", "starting_structure": "a calculated one from the Alexandria database"}, "ground_state": {"method": "r²SCAN", "program": "our DFT code", "energy_above_hull_meV_per_atom": 35, "magnetic_order": "none"}, "notes_on_the_results": {"notes": ["At Pd, Ag1 and Ag2, a coarser mesh of k-points may change the gradient by up to a quarter, or by 0.04 × 10²¹ V/m² where it is small.", "Where the asymmetry is near 1, Vzz's sign and axis say little."]}, "run_times": {"this_property": ["Our DFT code, r²SCAN single point with electric field gradients (11 atoms, 675 k-points): 29 s on 16 vCPUs (AMD EPYC).", "Our DFT code, r²SCAN single point with electric field gradients (11 atoms, 288 k-points): 50 s on 4 vCPUs (AMD EPYC).", "Together these used 11 vCPU-minutes."]}}